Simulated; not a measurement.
{"formula": "CsTi3Bi5", "space_group": "P6/mmm", "property": "the elastic constants, and the bulk, shear and Young's moduli", "method": {"name": "small strains, starting from the crystal as relaxed in revTPSS", "program": "VASP 6.6.1", "run_in": "revTPSS", "as_run": ["VASP strained the relaxed crystal, in revTPSS."], "by_quantity": ["bulk modulus: revTPSS, Hill's mean"], "in_general": "The cell is strained slightly along each independent direction, its atoms are relaxed, and the elastic constants are read from the stresses, in the ground state's own method and magnetic order. The moduli are Hill's means for a dense polycrystal at 0 K. They say how a perfect crystal gives at first, and nothing of when it yields or breaks. Our DFT code, VASP or ABINIT gives the forces and stresses, and our own scripts fit the constants to them. Outside our DFT code they also relax the atoms, and they correct VASP's stress for its cutoff."}, "notes": ["VASP strained the relaxed crystal, in revTPSS."], "caution": "Some of these results are doubtful; see the notes after them.", "structure": {"cell": {"a": 5.77, "c": 9.493}, "sites": [["Cs", "1a", 0, 0, 0], ["Ti", "3g", 0.5, 0, 0.5], ["Bi", "1b", 0, 0, 0.5], ["Bi", "4h", "1/3", "2/3", 0.245]], "relaxed_in": "revTPSS", "starting_structure": "a calculated one from the Open Quantum Materials Database"}, "values": {"bulk_modulus_in_GPa": 26, "shear_modulus_in_GPa": 17, "Young's_modulus_in_GPa": 41}, "notes_on_the_results": {"notes": ["Elastic constants in GPa (atoms relaxed under strains of about 2%, x along a and y in the plane of a and b): C₁₁ = 90.0, C₁₂ = 35.4, C₁₃ = 11.1, C₃₃ = 18.1, C₄₄ = 11.1.", "A polycrystal, by Hill's mean: bulk modulus 26.0 GPa, shear modulus 16.6 GPa, Young's modulus 41.1 GPa, Poisson's ratio 0.24. The crystal is so anisotropic that the mean is only a rough guide, since Reuss's and Voigt's bounds put the bulk modulus between 17.3 and 34.8 GPa and the shear modulus between 14.0 and 19.3 GPa.", "A strain moves atoms by up to 0.06 Å, so a constant may depend on the strain's size."]}, "run_times": {"this_calculation": ["The learned potential PET-OMat, finite-difference Hessian to precondition DFT's relaxation, 5 runs (9 atoms): 9 to 11 s each on 4 vCPUs (AMD EPYC), summing to 50 s.", "VASP, revTPSS relaxation in a fixed cell for the elastic constants, 3 runs (9 atoms, 600 k-points): from 9.0 min (2 steps) to 16 min (3 steps) on 16 vCPUs (AMD EPYC), summing to 34 min.", "VASP, revTPSS relaxation in a fixed cell for the elastic constants, 2 runs (9 atoms, 600 k-points): 26 min (5 steps) and 28 min (3 steps) on 32 vCPUs.", "VASP, revTPSS single point for the elastic constants (9 atoms, 600 k-points): 3.9 min on 16 vCPUs (AMD EPYC).", "Together these used 39 vCPU-hours."]}}